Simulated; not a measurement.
{"conductor": "Rh (fcc)", "boundary": "Σ57 (445)[1-10] symmetric tilt boundary", "disorientation_deg": 61.1, "series": ["The resistance of grain boundaries in Rh (fcc): symmetric tilt about [1-10]", "The resistance of the Σ57 (445)[1-10] symmetric tilt boundary in cubic conductors"], "method": "Landauer transmission at zero bias between two semi-infinite perfect crystals, from plane-wave PAW DFT in our DFT code, in r²SCAN, PBEsol and LAK (the meta-GGA of Lebeda, Aschebrock and Kümmel), all on one structure. The junction's potential comes from a slab of 210 atoms, with about 15 Å or more of each crystal, k-points that span 38 Å or more, a Gaussian smearing of 0.1 eV and no search for lower electronic states. Each crystal's potential comes from a bulk run of its own. The plane waves fade out smoothly around 450 eV in r²SCAN, 360 eV in PBEsol and 570 eV in LAK. The conductance per area, G, is averaged over the electrons' energies at 300 K, with the atoms at rest, and is summed over 326 inequivalent k-points in r²SCAN, which the program refined. With G₁ and G₂ the perfect crystals' ballistic conductances, the specific resistance is 1/G − (1/G₁ + 1/G₂)/2, a formula that takes the arriving electrons' directions to be randomised. 1 fΩ m² is 10⁻¹⁵ Ω m². In r²SCAN, PBEsol and LAK we left out the program's second self-consistent run, at 300 K and on refined k-points.", "structure_found_by": "The clean boundary is flat, ordered and at 0 K. 1,094 trials on interatomic potentials, ranked by the learned potential PET-MAD, proposed its forms. r²SCAN relaxed the best in a periodic bicrystal, whose boundaries are about 17 Å apart, and this is the lowest that ended soundly, or the simplest that ties with it. It was then set between two perfect crystals at r²SCAN's lattice, which were held at the offset of that bicrystal's grains, and r²SCAN relaxed the 23 Å between them again, in a slab with about 7 Å or more of each.", "tests": "On 15 ordered grain boundaries in 11 conductors, 25 Å of each crystal in the slab changed the resistance by at most 0.5%. Relaxing a region about 10 Å thicker around each of those boundaries changed its resistance by at most 2%. As a second code, SIESTA with TBtrans repeated 200 of our smaller ordered boundaries in PBEsol, on the same structures and by the same formula. Of those, 95 had a guest, and 183 were drawn at random. It gave no result on 2 more. Our DFT code's whole resistance differed from SIESTA's by a median 1.3%, and by at most 20%.", "lab_check": "This method missed its lab check. As a share of what measured polycrystals show for each boundary crossed, which is itself uncertain by up to twofold, the median resistance of clean coincidence boundaries was about 90% in Al, 20% in Cu and 20% in Ni. Against less certain measurements it was about 50% in Au and 80% in Mo. Aluminium's coherent twin resisted 9 times as much as in its one measurement, in each of two programs. Earlier studies by this method missed too, as real boundaries in bulk metals resisted more than the calculated ones.", "results": {"r²SCAN": {"specific_resistance_fOhm_m2": 0.235, "conductance_per_fOhm_m2": 1.46, "perfect_crystal's_ballistic_conductance_per_fOhm_m2": 2.22, "percent_of_channels_reflected": 34.3, "program's_estimate_of_the_k_sum's_error_in_the_conductance_percent": 0.8}, "PBEsol": {"specific_resistance_fOhm_m2": 0.242, "conductance_per_fOhm_m2": 1.44, "perfect_crystal's_ballistic_conductance_per_fOhm_m2": 2.21, "percent_of_channels_reflected": 34.9, "program's_estimate_of_the_k_sum's_error_in_the_conductance_percent": 0.9}, "LAK": {"specific_resistance_fOhm_m2": 0.226, "conductance_per_fOhm_m2": 1.49, "perfect_crystal's_ballistic_conductance_per_fOhm_m2": 2.24, "percent_of_channels_reflected": 33.6, "program's_estimate_of_the_k_sum's_error_in_the_conductance_percent": 0.8}}, "range_across_methods_as_percent_of_their_mean": 7.2, "resistivity_that_one_such_boundary_across_a_line_every_10_nm_would_add_uOhm_cm": {"r²SCAN": 2.35, "PBEsol": 2.42, "LAK": 2.26}, "copper_calculated_likewise": {"boundary": "Σ57 (445)[1-10] symmetric tilt boundary", "specific_resistance_fOhm_m2": {"r²SCAN": 0.103, "PBEsol": 0.104, "LAK": 0.106}, "this_boundary's_over_that": {"r²SCAN": 2.3, "PBEsol": 2.3, "LAK": 2.1}}, "the_boundary": {"about": "In r²SCAN, for the clean boundary in the periodic bicrystal. A bond joins atoms within 3.24 Å. An atom is disturbed if its neighbours lie, as a root mean square, over a tenth of the shortest bond from their places in either grain.", "lattice_constants_A": [3.801, 3.801, 3.801], "energy_J_m2": 1.134, "excess_volume_A3_per_A2": 0.19, "repeat's_area_A2": 54.5, "the_boundary's_plane_is": "a glide plane", "disturbed_atoms_per_nm2": 25.7, "net_bonds_missing_per_nm2": 7.3, "shortest_distances_A": {"bicrystal": {"Rh–Rh": 2.5}, "bulk": {"Rh–Rh": 2.69}}}, "its_electrons": {"method": "r²SCAN", "percent_reflected_at_0.15_eV_below_the_Fermi_level_at_it_and_0.15_eV_above": [35, 34, 35], "least_and_most_Bader_charge_e": {"between_the_crystals": {"Rh": [-0.03, 0.02]}, "in_the_lower_crystal": {"Rh": 0.0}}}, "structure": {"repeat_in_the_plane_A": [[2.6874, 0.0, 0.0], [0.0, 20.2898, 0.0]], "lower_crystal": {"fills_the_heights_below_A": 5.128, "vectors_A": [[-2.6874, 0.0, 0.0], [0.0, -20.2898, 0.0], [1.3437, -2.3137, 0.2517]], "atoms_A": [["Rh", 2.016, 15.217, 8.274]]}, "atoms_between_A": [["Rh", 2.016, 2.403, 5.257], ["Rh", 0.672, 0.088, 5.522], ["Rh", 2.016, 18.069, 5.766], ["Rh", 0.672, 15.758, 6.005], ["Rh", 2.016, 13.443, 6.261], ["Rh", 0.672, 11.124, 6.525], ["Rh", 2.016, 8.812, 6.776], ["Rh", 0.672, 6.501, 7.012], ["Rh", 2.016, 4.187, 7.255], ["Rh", 0.672, 1.866, 7.528], ["Rh", 2.016, 19.839, 7.801], ["Rh", 0.672, 17.53, 8.034], ["Rh", 2.016, 15.226, 8.261], ["Rh", 0.672, 12.911, 8.516], ["Rh", 2.016, 10.583, 8.799], ["Rh", 0.672, 8.268, 9.05], ["Rh", 2.016, 5.971, 9.275], ["Rh", 0.672, 3.667, 9.503], ["Rh", 2.016, 1.326, 9.802], ["Rh", 0.672, 19.291, 10.083], ["Rh", 2.016, 16.998, 10.309], ["Rh", 0.672, 14.705, 10.518], ["Rh", 2.016, 12.374, 10.761], ["Rh", 0.672, 10.035, 11.066], ["Rh", 2.016, 7.741, 11.338], ["Rh", 0.672, 5.459, 11.55], ["Rh", 2.016, 3.148, 11.725], ["Rh", 0.672, 0.778, 12.048], ["Rh", 2.016, 18.755, 12.389], ["Rh", 0.672, 16.487, 12.597], ["Rh", 2.016, 14.178, 12.738], ["Rh", 0.672, 11.84, 12.978], ["Rh", 2.016, 9.481, 13.368], ["Rh", 0.672, 7.232, 13.671], ["Rh", 2.016, 4.937, 13.798], ["Rh", 0.672, 2.605, 13.907], ["Rh", 2.016, 0.253, 14.34], ["Rh", 0.672, 18.336, 14.854], ["Rh", 2.016, 16.001, 14.875], ["Rh", 0.672, 13.669, 14.927], ["Rh", 2.016, 11.25, 15.163], ["Rh", 0.672, 9.038, 15.902], ["Rh", 2.016, 6.684, 15.969], ["Rh", 0.672, 4.363, 16.011], ["Rh", 2.016, 2.085, 16.038], ["Rh", 0.672, 12.229, 17.057], ["Rh", 2.016, 14.508, 17.084], ["Rh", 0.672, 16.829, 17.126], ["Rh", 2.016, 19.183, 17.193], ["Rh", 0.672, 1.105, 17.932], ["Rh", 2.016, 3.525, 18.168], ["Rh", 0.672, 5.856, 18.22], ["Rh", 2.016, 8.191, 18.241], ["Rh", 0.672, 10.398, 18.755], ["Rh", 2.016, 12.75, 19.188], ["Rh", 0.672, 15.081, 19.297], ["Rh", 2.016, 17.376, 19.424], ["Rh", 0.672, 19.626, 19.727], ["Rh", 2.016, 1.695, 20.117], ["Rh", 0.672, 4.033, 20.357], ["Rh", 2.016, 6.342, 20.498], ["Rh", 0.672, 8.61, 20.706], ["Rh", 2.016, 10.923, 21.047], ["Rh", 0.672, 13.293, 21.37], ["Rh", 2.016, 15.604, 21.545], ["Rh", 0.672, 17.886, 21.756], ["Rh", 2.016, 20.18, 22.029], ["Rh", 0.672, 2.229, 22.334], ["Rh", 2.016, 4.56, 22.577], ["Rh", 0.672, 6.853, 22.786], ["Rh", 2.016, 9.146, 23.012], ["Rh", 0.672, 11.471, 23.293], ["Rh", 2.016, 13.812, 23.592], ["Rh", 0.672, 16.116, 23.819], ["Rh", 2.016, 18.413, 24.045], ["Rh", 0.672, 0.438, 24.296], ["Rh", 2.016, 2.766, 24.579], ["Rh", 0.672, 5.081, 24.834], ["Rh", 2.016, 7.385, 25.061], ["Rh", 0.672, 9.694, 25.294], ["Rh", 2.016, 12.011, 25.567], ["Rh", 0.672, 14.332, 25.84], ["Rh", 2.016, 16.646, 26.083], ["Rh", 0.672, 18.957, 26.319], ["Rh", 2.016, 0.979, 26.57], ["Rh", 0.672, 3.298, 26.834], ["Rh", 2.016, 5.613, 27.09], ["Rh", 0.672, 7.924, 27.329], ["Rh", 2.016, 10.233, 27.573], ["Rh", 0.672, 12.548, 27.838]], "upper_crystal": {"fills_the_heights_above_A": 27.968, "vectors_A": [[2.6874, 0.0, 0.0], [0.0, 20.2898, 0.0], [-1.3437, 2.3137, 0.2517]], "atoms_A": [["Rh", 0.672, 5.072, 24.821]]}}, "run_times": ["r²SCAN relaxation between two leads, in our DFT code (146 atoms): 25 s on one H100.", "r²SCAN transmission in our DFT code (210 atoms): 173 s on one H100.", "PBEsol transmission in our DFT code (210 atoms): 116 s on one H100.", "LAK transmission in our DFT code (210 atoms): 145 s on one H100."]}